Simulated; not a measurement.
{"formula": "Nb2O5", "space_group": "C2", "property": "Seebeck coefficient against doping and temperature", "of": {"carriers": "electrons"}, "method": {"name": "Boltzmann equation at a constant relaxation time, on HSE06's bands with spin–orbit coupling, as our own script fitted them to its levels and r²SCAN's", "program": "The DFT code and BoltzTraP2 26.3.1"}, "notes": ["BoltzTraP2 interpolated the bands from 471 k-points that symmetry leaves distinct, and misses further points near the edges by about 1 meV.", "Each mass is that of one parabolic band with as many electrons and the same conductivity or Seebeck coefficient.", "The values without an axis are for grains of all orientations side by side. In so low a symmetry the axes are the conductivity's principal ones, which are found anew at each doping and temperature.", "While one sign of carrier conducts, the coefficient depends on how the relaxation time changes with energy, and not on its length. The second set of values has scattering in proportion to the density of states, which in doped crystals missed measurements by more, nearly always falling short, and sometimes had the wrong sign.", "Doping only moves the Fermi level in the static crystal's bands, which is crude at 10²¹ per cm³. Phonon drag and polarons are left out, and whether the crystal can be so doped or so heated isn't calculated.", "The remaining notes are on the crystal's structure and ground state.", "The gap in r²SCAN is typically 20 to 30% too narrow, by our tests."], "caution": "Some of these results are doubtful; see the notes after them.", "structure": {"cell": {"a": 6.089, "b": 5.152, "c": 5.763, "beta": 118.44}, "sites": [["Nb", "4c", 0.1908, 0, 0.7944], ["O", "2a", 0, 0.2421, 0], ["O", "4c", 0.0765, 0.6739, 0.8529], ["O", "4c", 0.1758, 0.0224, 0.4633]], "relaxed_in": "r²SCAN", "starting_structure": "a calculated one from the Materials Project"}, "values": {"net_doping_per_cm3": [1e+18, 1e+19, 1e+20, 1e+21], "seebeck_coefficient_microvolt_per_K": {"300 K": [-580, -383, -195, -66], "600 K": [-681, -483, -289, -127], "900 K": [-744, -546, -350, -172]}, "seebeck_coefficient_with_scattering_by_density_of_states_microvolt_per_K": {"300 K": [-525, -328, -145, -21], "600 K": [-613, -416, -222, -59], "900 K": [-669, -471, -275, -99]}, "seebeck_coefficient_by_axis_microvolt_per_K": {"best conducting": {"300 K": [-579, -382, -194, -65], "600 K": [-677, -480, -286, -122], "900 K": [-738, -540, -344, -166]}, "second": {"300 K": [-584, -387, -199, -71], "600 K": [-687, -489, -295, -132], "900 K": [-749, -551, -355, -174]}, "third": {"300 K": [-577, -380, -191, -57], "600 K": [-676, -478, -284, -126], "900 K": [-749, -551, -355, -182]}}, "conductivity_over_relaxation_time_1e18_per_ohm_m_s": {"300 K": [0.024, 0.24, 2.4, 20], "600 K": [0.022, 0.21, 2.1, 19], "900 K": [0.019, 0.19, 1.9, 17]}, "conductivity_over_relaxation_time_by_axis_1e18_per_ohm_m_s": {"best conducting": {"300 K": [0.034, 0.34, 3.3, 28], "600 K": [0.03, 0.3, 2.9, 25], "900 K": [0.026, 0.26, 2.5, 22]}, "second": {"300 K": [0.026, 0.26, 2.6, 23], "600 K": [0.024, 0.24, 2.4, 22], "900 K": [0.022, 0.22, 2.1, 20]}, "third": {"300 K": [0.012, 0.12, 1.2, 8.9], "600 K": [0.011, 0.11, 1.0, 8.4], "900 K": [0.0092, 0.092, 0.91, 8.0]}}, "fermi_level_above_the_conduction_band_bottom_eV": {"300 K": [-0.11, -0.05, 0.02, 0.16], "600 K": [-0.28, -0.16, -0.03, 0.14], "900 K": [-0.48, -0.3, -0.12, 0.1]}, "conductivity_mass_in_electron_masses": {"300 K": [1.2, 1.2, 1.2, 1.4], "600 K": [1.3, 1.3, 1.3, 1.5], "900 K": [1.5, 1.5, 1.5, 1.7]}, "seebeck_mass_in_electron_masses": {"300 K": [2.0, 2.0, 2.0, 2.3], "600 K": [2.1, 2.1, 2.2, 2.4], "900 K": [2.3, 2.3, 2.3, 2.5]}, "highest_power_factor_over_relaxation_time_1e10_W_per_m_K2_s": {"300 K": 9.9, "600 K": 30, "900 K": 49}, "doping_at_that_power_factor_per_cm3": {"300 K": 3e+20, "600 K": 1e+21, "900 K": 1e+21}, "seebeck_coefficient_at_that_power_factor_microvolt_per_K": {"300 K": -129, "600 K": -127, "900 K": -172}, "gap_of_these_bands_eV": 3.28}, "ground_state": {"method": "r²SCAN", "program": "dft", "energy_above_hull_meV_per_atom": 354, "magnetic_order": "none"}, "notes_on_the_results": {"notes": ["The bands are r²SCAN's, corrected by a fit to HSE06's own levels at 72 k-points. Near the edges the fit misses a point that is left out of it by about 2 meV, on average.", "The bands have a gap of 3.28 eV, against a gap of 2.31 eV in r²SCAN with spin–orbit coupling.", "Within 0.3 eV of their bottom, the conduction bands have minima at the zone-boundary point k = (0.5, 0.5, 0) (2 valleys). Here k is in the reciprocal axes of the conventional cell. Valleys with a barrier of under 15 meV between them count as one.", "The highest power factor is sought among the dopings of 10¹⁷ to 10²¹ per cm³ that give the coefficient the carriers' own sign, and leave the Fermi level within 0.5 eV of the gap. At 600 and 900 K it is still rising at one of those limits.", "The remaining notes are on the crystal's structure and ground state.", "The crystal lies 354 meV per atom above another structure of this formula, a measured one (COD 1528678) in space group C2/c."], "on_the_method": {"known_error": "In our only tests with gaps over 1 eV in r²SCAN, on three oxides and TiCoSb, whose gaps reach 2.2 eV, it fell short of all 14 measured coefficients, typically by a third."}}, "run_times": {"this_property": ["r²SCAN+SOC single point with band energies, 6 runs (7 atoms, 120 k-points): from 6 s (bands at 32 k-points) to 13 s (bands at 148 k-points) on 16 vCPUs (AMD EPYC), summing to 56 s.", "r²SCAN+SOC single point with band energies (7 atoms, 120 k-points, bands at 4 k-points): 9 s on 4 vCPUs (AMD EPYC).", "Gaussian-process model of a hybrid's correction to the bands, 3 runs: 2 s each on 4 vCPUs (AMD EPYC), summing to 6 s.", "HSE06+SOC single point with band energies, 2 runs (7 atoms, 75 k-points, light settings): 45 s (bands at 20 k-points) and 62 s (bands at 28 k-points) on 16 vCPUs (AMD EPYC).", "BoltzTraP2, band interpolation and Boltzmann transport (7 atoms, 12 bands, 471 irreducible k-points): 12 s on 4 vCPUs (AMD EPYC).", "BoltzTraP2, band interpolation and search for valleys (7 atoms, 12 bands, 471 irreducible k-points): 7 s on 4 vCPUs (AMD EPYC).", "Together these used 46 vCPU-minutes."]}}